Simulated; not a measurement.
{"formula": "PdCuAu14", "space_group": "P4/mmm", "property": "optical response and colour of a metal", "method": {"name": "r²SCAN", "program": "dft", "known_error": "In our tests on 21 metals, its reflectance near 633 nm missed the measured one by 4 percentage points in the median, but by 19 to 28 in copper, TiN and AuAl₂, and in an earlier test by 38 in VN."}, "notes": ["The spectrum is that of independent particles, without local fields or spin–orbit coupling. The free electrons' damping isn't calculated, but taken as 0.1 eV. The transitions between bands are smeared by 0.1 eV, and their lifetimes, which would smooth peaks and dips, are left out.", "A reflectance is a flat surface's at normal incidence, and the colour is that of its mirror reflection in daylight. They and ε are means over polarisations. The film is free-standing and has that mean ε, and the sunlight is AM1.5G. The sphere is far smaller than the wavelength, and a value for a range is a mean over photon energy.", "r²SCAN puts the filled d bands of Au too high, so any transitions from them begin too low, in a true metal by some tenths of an eV.", "The lowest plasmon is taken as the first energy at which ε₁ rises through zero with an ε₂ under 2, or under 5 if that zero is sharp."], "structure": {"cell": {"a": 5.772, "c": 8.183}, "sites": [["Pd", "1a", 0, 0, 0], ["Cu", "1c", 0.5, 0.5, 0], ["Au", "1b", 0, 0, 0.5], ["Au", "1d", 0.5, 0.5, 0.5], ["Au", "2e", 0, 0.5, 0.5], ["Au", "2f", 0, 0.5, 0], ["Au", "8r", 0.2521, 0.2521, 0.2427]], "relaxed_in": "r²SCAN", "starting_structure": "a calculated one from the Alexandria database"}, "values": {"unscreened_plasma_energy_of_free_electrons_eV": 7.35, "polarisation_of_plasmon_and_onset": "none, as they are those of the mean ε", "lowest_plasmon_eV": null, "interband_onset_eV": null, "reflectance_percent": {"450 nm": 48, "550 nm": 56, "633 nm": 70, "650 nm": 73}, "permittivity_at_633_nm": {"ε1": -8.8, "ε2": 6.8}, "interband_ε2": {"0.5 eV": 31, "0.75 eV": 8.2, "1 eV": 3.7, "1.25 eV": 2.9, "1.5 eV": 5.1, "2 eV": 6.3, "3 eV": 7.4, "5 eV": 4.8}, "plasmonic_quality_−ε1/ε2_at_633_nm": 1.3, "colour_CIELAB": {"L*": 81, "a*": 5, "b*": 9, "C*": 11}, "sunlight_absorbed_by_an_opaque_piece_percent": 24, "daylight_through_a_10_nm_film_percent": 44, "width_of_hyperbolic_range_eV": 0.0, "absorption_of_a_small_sphere_in_water_um2_per_um3": {"400 to 700 nm": 30, "700 to 1350 nm": 2.3}, "mean_interband_ε2_from_800_to_2500_nm": 7.2}, "ground_state": {"method": "r²SCAN", "program": "dft", "energy_above_hull_meV_per_atom": 6, "magnetic_order": "none"}, "notes_on_the_results": {"notes": ["The free electrons' plasma energy is 7.35 eV (7.3 across c and 7.4 along c). The mean ε₁ first rises through zero at 5.24 eV, but with an ε₂ of 4.7 that is too damped to count as a plasmon. With such a loss a zero counts only if its width is under a fifth of its energy, and this one's width is more than that energy. The mean ε has no plasmon up to 24 eV.", "Up to 8 eV, the mean ε₂ of the transitions between bands has a local peak of 8.1 at 2.5 eV. It is already over 1 at 0.3 eV, the lowest energy that is looked at, so no onset is given.", "The absorption of a small sphere of it in water has no strong, clear peak between 0.5 and 5 eV, but rises to 76 μm² per μm³ by 5 eV. The sphere's plasmon needs ε₁ near −3.5 and a small ε₂.", "From 5.19 eV to 5.25 eV, ε₁ is negative for one polarisation and positive for another. But to count as hyperbolic it has to be larger in size than ε₂ in both, and no such range is 0.05 eV wide. Within that stretch it comes nearest at 5.23 eV, where ε is −0.03 + 4.7i across c and 0.04 + 4.6i along c."]}, "run_times": {"this_property": ["r²SCAN single point with independent-particle optics (16 atoms, 216 k-points, 241 bands, k·p interpolation between the k-points): 3.3 min on 4 vCPUs (AMD EPYC)."]}}